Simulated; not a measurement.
{"formula": "BaCoNpO6", "space_group": "P312", "property": "electric field gradients and quadrupole couplings", "method": {"name": "r²SCAN+U (U = 2.3 eV on Co and 1 eV on Np)", "program": "dft", "known_error": "In our tests on 74 crystals, none a known magnet or with a U, 83 quadrupole couplings lay typically 10% from the measured ones, but small ones can be far off, and in four salts with nearly degenerate d orbitals Fe's Mössbauer splittings were mostly 1.6 to 3 times too large."}, "notes": ["The gradients are for atoms at rest. Vzz is the tensor's principal value of largest size. A coupling is the size of eQVzz/h, for the isotope's tabulated quadrupole moment Q (Stone, IAEA, INDC(NDS)-0833, 2021). The gradients are calculated with harder PAW data than usual, which can change the gradients at elements other than Np by about a tenth.", "Spin–orbit coupling is left out, which can move the gradients at and beside Np. In our tests it moved some heavy elements' by next to nothing, and Bi's in Bi₂Se₃ by over half.", "The remaining notes are on the crystal's structure and ground state.", "With spin–orbit coupling a gap in r²SCAN+U is usually too narrow, so it needn't be nearer the real one than the gap without."], "caution": "Some of these results are doubtful; see the notes after them.", "values": {"sites": {"Ba": {"Vzz_1e21_V_per_m2": -16.5, "asymmetry": 0.0, "isotope": "137Ba", "quadrupole_coupling_size_MHz": 94.0, "highest_NQR_line_MHz": 47.0}, "Co": {"Vzz_1e21_V_per_m2": -1.05, "asymmetry": 0.0, "isotope": "59Co", "quadrupole_coupling_size_MHz": 10.6, "highest_NQR_line_MHz": 2.28}, "Np": {"Vzz_1e21_V_per_m2": 29.0, "asymmetry": 0.0, "Vzz_axis": "along c"}, "O": {"Vzz_1e21_V_per_m2": 5.42, "asymmetry": 0.8, "isotope": "17O", "quadrupole_coupling_size_MHz": 3.36, "highest_NQR_line_MHz": 0.917}}}, "structure": {"cell": {"a": 5.183, "c": 5.889}, "sites": [["Ba", "1a", 0, 0, 0], ["Co", "1d", "1/3", "2/3", 0.5], ["Np", "1f", "2/3", "1/3", 0.5], ["O", "6l", 0.0136, 0.3796, 0.6859]], "relaxed_in": "r²SCAN+U (U = 2.3 eV on Co and 1 eV on Np)", "starting_structure": "a calculated one from the Alexandria database"}, "ground_state": {"method": "r²SCAN+U", "program": "dft", "energy_above_hull_meV_per_atom": 150, "magnetic_order": "none"}, "notes_on_the_results": {"notes": ["Where the asymmetry is near 1, Vzz's sign and axis say little."]}, "run_times": {"this_property": ["r²SCAN+U single point with electric field gradients (9 atoms, 7×7×7 k-mesh, 800 eV cutoff): 55 s on 4 vCPUs (Intel Xeon)."]}}